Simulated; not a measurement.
{"formula": "CuAu6In3", "space_group": "R-3", "property": "plasma frequency and Fermi velocity", "method": {"name": "r²SCAN", "program": "The DFT code and BoltzTraP2 26.3.1", "known_error": "In our tests on 28 metals, its plasma frequencies missed the measured ones by 13% in the median and were mostly too high, most of all in the magnets Fe and FeSn, at 1.7 and 2.6 times the measured."}, "notes": ["BoltzTraP2 interpolated the bands from 2091 irreducible k-points. The sums over the Fermi surface are at 300 K, without spin–orbit coupling. The plasma frequency is Drude's, unscreened. All electrons are taken to have one mean free path λ, which isn't calculated. Correlations that make electrons heavier are left out."], "values": {"plasma_frequency_eV": 5.57, "rms_fermi_velocity_1e5_m_per_s": 8.48, "resistivity_times_mean_free_path_1e-16_ohm_m2": 14.1, "lowest_plasma_frequency_eV": 5.43, "highest_plasma_frequency_eV": 5.85, "resistivity_times_mean_free_path_along_best_axis_1e-16_ohm_m2": 12.8, "resistivity_times_mean_free_path_along_worst_axis_1e-16_ohm_m2": 14.9}, "structure": {"cell": {"a": 11.897, "c": 9.255}, "sites": [["Cu", "3a", 0, 0, 0], ["Cu", "3b", 0, 0, 0.5], ["Au", "18f", 0.0501, 0.228, 0.0871], ["Au", "18f", 0.0602, 0.2337, 0.4162], ["In", "18f", 0.0544, 0.2217, 0.7425]], "relaxed_in": "r²SCAN", "starting_structure": "a calculated one from the Alexandria database"}, "ground_state": {"method": "r²SCAN", "program": "dft", "energy_above_hull_meV_per_atom": 33, "magnetic_order": "none"}, "notes_on_the_results": {"notes": ["The plasma frequency is 5.43 eV in the ab plane and 5.85 along c, with a root mean square of 5.57. On their own k-mesh, these sums have 0.31 states per eV and atom at the Fermi level.", "The resistivity times λ is 14.9 × 10⁻¹⁶ Ω m² in the ab plane and 12.8 along c, with a harmonic mean of 14.1."]}, "run_times": {"this_property": ["r²SCAN single point with band energies, 13 runs (20 atoms, 162 k-points): from 31 s (bands at 40 k-points) to 3.9 min (bands at 320 k-points) on 16 vCPUs, summing to 32 min.", "BoltzTraP2, band interpolation and Boltzmann transport, 5 runs (20 atoms): from 6 s (7 bands, 40 irreducible k-points) to 27 s (8 bands, 2,091 irreducible k-points) on 4 vCPUs (Intel Xeon), summing to 62 s.", "Together these used 8.7 vCPU-hours."]}}